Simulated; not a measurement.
{"formula": "Ca2Sb2S5", "space_group": "P2_1/c", "property": "surface energy and band edges", "of": {"face": "(1 0 -1)", "termination": "Ca, with S at 0.24 Å beneath it as cut"}, "method": {"name": "r²SCAN+rVV10 on a slab, with HSE06 for the band edges that are marked so", "program": "dft", "known_error": "In our tests on ten faces, ionisation energies were on average 0.4 eV off in HSE06 and 0.8 in r²SCAN, and up to 1.1 and 1.7 too low (MgO), and seven faces' affinities 0.3 and 0.4 eV off on average, and up to 0.9 and 1.2; the surface energy is untested."}, "notes": ["The band edges are the crystal's own, and leave out the face's states in the gap.", "The cut breaks 9.2 Ca–S (2.86 to 2.94 Å) bonds per nm², besides 4.6 Sb–S (3.14 to 3.24 Å) contacts, for the two new faces together.", "The slab is bare and stoichiometric. A learned potential (PET-OMat) chose its cut and starting positions, from which r²SCAN+rVV10 relaxed it, with its middle held. A reconstruction may have been missed.", "The values leave out spin–orbit coupling.", "The remaining notes are on the crystal's structure and ground state.", "The gap in r²SCAN+rVV10 is typically 20 to 30% too narrow, by our tests."], "caution": "Some of these results are doubtful; see the notes after them.", "values": {"surface_energy_J_per_m2": 0.54, "ionisation_energy_eV": 4.45, "electron_affinity_eV": 2.7, "ionisation_energy_hse06_eV": 4.62, "electron_affinity_hse06_eV": 2.48, "gap_at_face_eV": 1.61, "empty_surface_states_below_conduction_bottom_eV": 0.14, "tensile_surface_stress_averaged_over_directions_N_per_m": 0.4, "outer_atoms_move_out_from_slab_middle_A": {"Ca": -0.26}}, "structure": {"cell": {"a": 15.04, "b": 5.689, "c": 11.33, "beta": 111.17}, "sites": [["Ca", "4e", 0.1059, 0.2211, 0.3068], ["Ca", "4e", 0.3342, 0.231, 0.1672], ["Sb", "4e", 0.124, 0.7421, 0.5721], ["Sb", "4e", 0.3846, 0.6596, 0.9467], ["S", "4e", 0.0976, 0.7225, 0.2754], ["S", "4e", 0.1209, 0.191, 0.0633], ["S", "4e", 0.2983, 0.7309, 0.1581], ["S", "4e", 0.3044, 0.2206, 0.4033], ["S", "4e", 0.4998, 0.0111, 0.6534]], "relaxed_in": "r²SCAN+rVV10", "starting_structure": "a measured one from the Crystallography Open Database", "slab": {"atoms": 72, "thickness_A": 20.9, "surface_cell": {"a": 5.69, "b": 15.22, "gamma": 90.0}}}, "ground_state": {"method": "r²SCAN+rVV10", "program": "dft", "energy_above_hull_meV_per_atom": 1, "magnetic_order": "none"}, "notes_on_the_results": {"notes": ["The final run leaves forces of up to 0.27 eV/Å, so the slab isn't fully relaxed.", "Another cut of this face gives 0.63 J/m²."]}, "run_times": {"this_property": ["The learned potential PET-OMat, first guess at the structure, which DFT may not use (36 atoms): 17 s on 4 vCPUs (AMD EPYC).", "The learned potential PET-OMat, screening and relaxations of candidate slabs, 3 runs (at most 128 atoms): from 42 s (1 face) to 5.6 min (16 faces) on 16 vCPUs (Intel Xeon), summing to 7.2 min.", "r²SCAN+rVV10 relaxation in a fixed cell, 8 runs (6 k-points, cell with vacuum): from 28 s (72 atoms, 7 steps) to 42 s (36 atoms, 7 steps) on 16 vCPUs, summing to 5.0 min.", "r²SCAN+rVV10 single point, 14 runs: from 8 s (36 atoms, 24 k-points) to 86 s (72 atoms, 8 k-points, cell with vacuum) on 16 vCPUs, summing to 6.8 min.", "r²SCAN+rVV10 single point (36 atoms, 3 k-points, cell with vacuum): 39 s on 4 vCPUs (Intel Xeon).", "r²SCAN+rVV10 single point with band energies, 6 runs: from 11 s (36 atoms, 12 k-points, bands at 1 k-point) to 1.9 min (72 atoms, 8 k-points, bands at 22 k-points, cell with vacuum) on 16 vCPUs, summing to 5.5 min.", "HSE06 single point with band energies (36 atoms, 12 k-points, bands at 2 k-points): 29 s on 32 vCPUs (AMD EPYC).", "HSE06 single point, 4 runs (36 atoms, cell with vacuum): from 43 s (3 k-points) to 1.7 min (6 k-points) on 16 vCPUs, summing to 4.1 min.", "Together these used 7.9 vCPU-hours.", "These runs were for 4 cuts of its faces together."]}}